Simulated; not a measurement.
{"formula": "Mg3MnI8", "space_group": "R-3m", "property": "Bader charges", "method": {"name": "r²SCAN+U+rVV10 (U = 1.7 eV on Mn), with Bader's analysis of the density", "program": "our DFT code", "known_error": "In our tests on over 100 crystals, our DFT code's and VASP's mean charges of an element differed by 0.01 e in the median, and by about 0.3 e at most, in perchlorates, where our DFT code's match a calculation with all the electrons."}, "notes": ["Sites are numbered by element in the order of the structure's list, and are given only where an element's atoms differ by 0.05 e or more.", "A Bader charge is not an oxidation state: in a salt it's usually smaller, and in an alloy it also counts how the atoms share the space.", "Our own script averages the atoms' charges, and gives any maximum of the density on a bond between two like atoms of a non-metal or metalloid to those atoms.", "The values leave out spin–orbit coupling.", "The remaining notes are on the crystal's structure and ground state.", "In our tests on five chlorides and bromides, the gap in r²SCAN with a U was up to 1.5 eV too narrow.", "r²SCAN+U+rVV10 can choose the wrong magnetic order, or give one to a crystal that really has none."], "values": {"mean_charges_e": {"Mg": 1.68, "Mn": 1.22, "I": -0.78}, "charges_of_unlike_sites_e": {"I1": -0.84, "I2": -0.76}, "mean_basin_volumes_Å3": {"Mg": 6.5, "Mn": 13.6, "I": 47.1}}, "structure": {"cell": {"a": 8.302, "c": 20.682}, "sites": [["Mg", "9d", 0.5, 0, 0.5], ["Mn", "3b", 0, 0, 0.5], ["I", "6c", 0, 0, 0.2474], ["I", "18h", 0.1666, 0.8334, 0.5807]], "relaxed_in": "r²SCAN+U+rVV10 (U = 1.7 eV on Mn)", "starting_structure": "a calculated one from the Alexandria database"}, "ground_state": {"method": "r²SCAN+U+rVV10", "program": "our DFT code", "energy_above_hull_meV_per_atom": 1, "magnetic_order": "antiferromagnetic"}, "notes_on_the_results": {"notes": ["The remaining notes are on the crystal's structure and ground state.", "The crystal's relaxation began in space group C2/m with 12 atoms in the primitive cell, and ended within 0.03 Å of the higher symmetry of space group R-3m.", "The spins lie 8.3 Å or more apart and hardly couple, so they would be paramagnetic at all but the lowest temperatures."]}, "run_times": {"this_property": ["Our DFT code, r²SCAN+U+rVV10 single point with Bader charges (24 atoms, 60 k-points, spin-polarised): 1.7 min on 16 vCPUs (Intel Xeon)."]}}